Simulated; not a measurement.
{"material": "amorphous Ge₂₁P₉Se₇₀", "nominal_atomic_percent": {"Ge": 21.0, "P": 9.0, "Se": 70.0}, "how_its_cells_were_made": "A learned potential (a NEP) cooled 6 melts of about 100 atoms (starting temperature 1200 K) at 0.7 K/ps, under 0.3 GPa, and another, PET-MAD, annealed them. VASP, in r²SCAN+rVV10 without spin, then relaxed each glass's atoms and volume at 0 K. The melts were cooled under a load, which was chosen to bring six trial glasses near their measured densities. So fast a quench leaves more disorder than a real glass has, and the composition may really crystallise or unmix.", "cell": "Number 3 of 6. One cell's values scatter about the glass's.", "atoms_in_the_cell": {"Ge": 21, "P": 8, "Se": 69}, "structure": {"method": "A learned potential's quench, last relaxed in r²SCAN+rVV10 by our DFT code.", "cubic_cell_side_angstrom": 14.476, "positions_angstrom": {"Ge": [[5.34, 5.24, 2.63], [7.52, 10.05, 8.01], [13.07, 10.67, 4.91], [1.97, 9.82, 3.94], [1.5, 13.83, 10.78], [1.25, 5.16, 6.36], [14.26, 2.92, 4.96], [9.14, 2.62, 7.83], [8.93, 11.2, 10.98], [4.26, 8.36, 1.52], [5.66, 13.5, 0.39], [6.36, 1.68, 2.53], [1.32, 12.03, 6.82], [0.71, 7.34, 11.37], [11.0, 4.3, 10.34], [12.35, 2.79, 2.18], [4.24, 9.95, 6.88], [13.58, 6.42, 9.01], [7.73, 7.62, 1.47], [11.45, 4.19, 13.73], [10.51, 12.06, 3.9]], "P": [[7.04, 3.72, 5.21], [5.71, 5.15, 9.11], [5.86, 3.21, 11.66], [2.69, 9.0, 13.09], [3.58, 1.12, 12.83], [10.79, 9.39, 1.93], [9.08, 13.6, 6.76], [12.37, 12.52, 11.57]], "Se": [[3.99, 3.31, 13.07], [5.25, 2.9, 9.49], [2.84, 8.3, 10.9], [4.93, 0.31, 11.37], [5.23, 14.43, 3.72], [8.86, 4.48, 6.35], [0.37, 7.2, 7.18], [6.8, 5.55, 0.77], [0.79, 4.87, 4.06], [13.68, 11.07, 7.13], [6.58, 5.89, 4.56], [7.37, 12.0, 9.39], [2.61, 10.04, 1.64], [9.59, 2.81, 14.15], [9.39, 11.2, 1.99], [10.78, 10.22, 5.4], [13.77, 13.41, 9.93], [0.73, 1.04, 3.85], [5.86, 12.51, 2.52], [11.33, 13.9, 12.75], [11.19, 11.26, 10.1], [5.94, 5.54, 11.35], [3.4, 8.44, 5.24], [9.39, 8.78, 8.69], [3.4, 14.35, 0.24], [0.19, 3.23, 7.28], [10.73, 1.36, 1.15], [10.81, 5.82, 12.16], [6.27, 11.79, 13.36], [5.54, 11.75, 6.0], [7.52, 10.53, 5.68], [0.73, 12.11, 13.57], [3.6, 5.11, 6.56], [8.28, 8.89, 14.0], [11.5, 5.52, 8.36], [2.8, 0.13, 8.93], [2.04, 12.1, 4.56], [12.45, 2.44, 10.77], [10.62, 8.84, 14.21], [6.2, 8.95, 2.71], [3.57, 5.94, 8.79], [9.42, 14.07, 4.55], [4.44, 3.08, 2.68], [8.67, 8.78, 10.97], [7.05, 0.95, 0.37], [0.86, 7.68, 13.7], [1.4, 1.22, 12.28], [2.69, 10.9, 8.37], [9.63, 7.66, 2.88], [13.3, 3.04, 12.9], [2.36, 11.94, 11.9], [14.25, 8.91, 3.84], [12.81, 12.54, 3.5], [13.37, 8.41, 10.29], [0.35, 5.13, 10.56], [10.91, 14.06, 8.0], [8.81, 3.43, 10.04], [13.46, 10.85, 12.7], [4.61, 7.92, 13.7], [0.12, 1.97, 1.78], [7.67, 0.82, 7.3], [3.28, 6.39, 2.38], [11.39, 1.87, 7.65], [5.62, 8.63, 8.28], [1.14, 14.36, 7.27], [8.22, 2.82, 3.45], [8.61, 12.48, 12.98], [11.94, 2.81, 4.48], [12.27, 5.0, 1.31]]}}, "density": {"method": "The volume that VASP's r²SCAN+rVV10 gave after the learned potential's quench.", "known_error": "It was about 4% under the measured density in 32 chalcogenide glasses and films.", "g_per_cm3": 3.95}, "thermal_conductivity": {"method": "Calculated by the harmonic theory of Allen and Feldman, in r²SCAN+rVV10 without spin, by our plane-wave PAW DFT code. That relaxed the cell's atoms again at its volume, to 0.003 eV/Å, and found its force constants by perturbation theory, at 300 eV and Γ. They were interpolated to 4×4×4 wavevectors, with the long-ranged forces of the Born charges. A mode's diffusivity sums its couplings to the others by the heat flux, and we gave that sum's delta function a Gaussian's standard deviation of 0.43 meV, which is four spacings of the lower half of the modes. The modes have Bose–Einstein statistics, and the structure is frozen at every temperature. Anharmonicity, the long free paths of sound waves, any electrons' heat and a film's interfaces are left out.", "known_error": "It usually reads low, and it failed its check on changes. For about 35 chalcogenide glasses and films at room temperature, it gave a median of about 0.75 of the measured value, and 0.6 to 1.15 for eight in ten. Most bulk selenides read about 0.7, as did Ge₂Sb₂Te₅, the best-measured film, while one laboratory's films and two Te-rich glasses mostly read high. It followed the changes among bulk Ge–Ga–Se glasses, but among like tellurides it did worse than assuming none. Other temperatures are unchecked, and many such glasses soften or crystallise below 600 K.", "at_300_k_w_per_m_k": 0.132, "along_x_y_and_z_at_300_k_w_per_m_k": [0.134, 0.111, 0.152], "by_temperature_w_per_m_k": {"100 K": 0.117, "150 K": 0.125, "200 K": 0.129, "250 K": 0.131, "300 K": 0.132, "400 K": 0.134, "500 K": 0.134, "600 K": 0.134}}, "dielectric_response": {"method": "Perturbation theory in r²SCAN+rVV10 by our DFT code, on one shifted k-point, with the ions' part from the harmonic modes at Γ. One soft mode can dominate that part in a cell.", "known_error": "These weren't checked against measurements, and defect levels in a quenched cell's gap can inflate them. In 99 chalcogenide cells the electronic constant was a median 6% above that of a method in VASP, and the static one 9%.", "electronic_dielectric_constant": 5.9, "static_dielectric_constant": 7.91, "mean_born_charges_e": {"Ge": 2.35, "P": 1.5, "Se": -0.89}}, "run_times": ["r²SCAN+rVV10 relaxation, perturbation theory with a field and Allen–Feldman sums in our DFT code (98 atoms): 973 s on 16 vCPUs (AMD EPYC)."]}